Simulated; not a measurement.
{"formula": "C10H8Br2N2Pd", "space_group": "C2/c", "property": "refractive index and optical absorption", "method": {"name": "r²SCAN+rVV10 by independent particles, moved to HSE06's gap, without excitons, local fields, phonons or spin–orbit coupling", "program": "dft", "known_error": "In our tests on three crystals of molecules or rare-gas atoms the refractive index was 6 to 9% too high, partly because their relaxed cells are denser than the measured ones."}, "notes": ["The onsets rest on HSE06's gap, which is too narrow in such crystals, and leave out excitons, which lower a real edge and so take back much of that error, or reverse it. In our two tests, that gap lay 0.3 and 0.4 eV above the measured edge of absorption.", "The remaining notes are on the crystal's structure and ground state.", "In a crystal of molecules, the gap in r²SCAN+rVV10 was typically 35 to 45% narrower than by G₀W₀ in our tests."], "values": {"refractive_index_at_long_wavelengths": 2.01, "electronic_permittivity": 4.06, "refractive_index_at_589_nm": 2.12, "refractive_index_at_589_nm_by_polarisation": {"at 23° from c": 1.7, "along b": 2.25, "at 44° from a": 2.36}, "birefringence_at_long_wavelengths": 0.558, "birefringence_at_589_nm": 0.665, "abbe_number": 11, "onset_of_direct_absorption_at_1_per_μm_eV": 3.15, "onset_above_band_gap_eV": 0.08, "onset_of_direct_absorption_at_10_per_μm_eV": 3.32, "direct_absorption_at_589_nm_per_μm": 0, "efficiency_of_an_ideal_solar_cell_0.5_μm_thick_by_direct_absorption_percent": 3.1}, "structure": {"cell": {"a": 16.785, "b": 9.354, "c": 7.197, "beta": 110.89}, "sites": [["N", "8f", 0.0776, 0.0346, 0.3841], ["H", "8f", 0.0566, 0.3245, 0.8665], ["H", "8f", 0.1817, 0.151, 0.5544], ["H", "8f", 0.2001, 0.3065, 0.1214], ["H", "8f", 0.2321, 0.4359, 0.7881], ["Pd", "4e", 0, 0.2013, 0.25], ["C", "8f", 0.0425, 0.0962, 0.8258], ["C", "8f", 0.0857, 0.2206, 0.9101], ["C", "8f", 0.1568, 0.0437, 0.5182], ["C", "8f", 0.1668, 0.2102, 0.0526], ["C", "8f", 0.2037, 0.0765, 0.1048], ["Br", "8f", 0.0998, 0.3859, 0.4288]], "relaxed_in": "r²SCAN+rVV10", "starting_structure": "a measured one from the Crystallography Open Database"}, "ground_state": {"method": "r²SCAN+rVV10", "program": "dft", "energy_above_hull_meV_per_atom": 240, "magnetic_order": "none"}, "notes_on_the_results": {"notes": ["Every transition is moved up by 0.90 eV, which makes the least direct gap 3.08 eV, as in HSE06. That is also its band gap, to within 0.02 eV.", "The transition across r²SCAN+rVV10's least direct gap, at Γ, is weak: its Kane energy 2|p|²/m is 0.05 eV, as a mean over polarisations. The first transition at that point whose mean Kane energy is 1 eV or more lies 1.35 eV higher.", "Some polarisation reaches 1 per μm at 3.10 eV, and at 3.25 eV all of them do, a spread of 0.15 eV. The first polarisation lies perpendicular to the bc plane and the last at 32° from c, 55° apart.", "Up to 10 eV, the mean ε₂, smoothed by 0.1 eV, has 5 peaks, of which the lowest in energy and the most prominent are 2.6 at 3.5 eV, 7.1 at 4.5 eV, 7.0 at 5.5 eV and 2.5 at 9.1 eV.", "Sunlight (AM1.5G) offers 1.5 mA/cm² above the band gap of 3.07 eV, of which a film 500 nm thick on a mirror, with no reflection at its front, absorbs 1.2. With only the radiative loss of a perfect absorber with that gap, a film's efficiency would be 3.1%."]}, "run_times": {"this_property": ["HSE06 single point with band energies (46 atoms, 30 k-points, bands at 6 k-points): 52 s on 32 vCPUs (Intel Xeon).", "r²SCAN+rVV10 single point with independent-particle optics (46 atoms, 32 k-points, 221 bands, k·p interpolation between the k-points): 40 s on 16 vCPUs (AMD EPYC).", "r²SCAN+rVV10 single point with independent-particle optics (46 atoms, 32 k-points, 1 k-point for the optics, 72 empty bands): 23 s on 16 vCPUs (AMD EPYC).", "Together these used 45 vCPU-minutes."]}}